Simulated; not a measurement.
{"formula": "C14H15NO2S2", "space_group": "P2_1", "property": "electric field gradients and quadrupole couplings", "method": {"name": "r²SCAN+rVV10", "program": "dft", "known_error": "In our tests on 74 crystals, 83 quadrupole couplings of various elements lay typically 10% from the measured ones, and within 25% four times in five, though small ones can be far off."}, "notes": ["The gradients are for atoms at rest. Vzz is the tensor's principal value of largest size. A coupling is the size of eQVzz/h, for the isotope's tabulated quadrupole moment Q (Stone, IAEA, INDC(NDS)-0833, 2021). A site's number counts its element's sites in the structure's order.", "Our tests had no ²H, and no ¹⁴N in a molecule. Where water or a CH₃, NH₃ or NH₄ group turns, a measured coupling is an average, and can be far smaller.", "The remaining notes are on the crystal's structure and ground state.", "In a crystal of molecules, the gap in r²SCAN+rVV10 was typically 35 to 45% narrower than by G₀W₀ in our tests."], "values": {"sites": {"C1": {"Vzz_1e21_V_per_m2": 2.79, "asymmetry": 0.03}, "C2": {"Vzz_1e21_V_per_m2": 0.91, "asymmetry": 0.21}, "C3": {"Vzz_1e21_V_per_m2": 3.12, "asymmetry": 0.1}, "C4": {"Vzz_1e21_V_per_m2": 2.97, "asymmetry": 0.11}, "C5": {"Vzz_1e21_V_per_m2": 3.31, "asymmetry": 0.2}, "C6": {"Vzz_1e21_V_per_m2": 3.24, "asymmetry": 0.24}, "C7": {"Vzz_1e21_V_per_m2": 3.61, "asymmetry": 0.04}, "C8": {"Vzz_1e21_V_per_m2": 2.52, "asymmetry": 0.19}, "C9": {"Vzz_1e21_V_per_m2": -2.31, "asymmetry": 0.21}, "C10": {"Vzz_1e21_V_per_m2": 3.21, "asymmetry": 0.06}, "C11": {"Vzz_1e21_V_per_m2": -2.17, "asymmetry": 0.66}, "C12": {"Vzz_1e21_V_per_m2": 2.72, "asymmetry": 0.14}, "C13": {"Vzz_1e21_V_per_m2": 3.23, "asymmetry": 0.25}, "C14": {"Vzz_1e21_V_per_m2": 2.91, "asymmetry": 0.11}, "H1": {"Vzz_1e21_V_per_m2": 2.79, "asymmetry": 0.04, "isotope": "2H", "quadrupole_coupling_size_MHz": 0.193, "highest_NQR_line_MHz": 0.147}, "H2": {"Vzz_1e21_V_per_m2": 2.73, "asymmetry": 0.07, "isotope": "2H", "quadrupole_coupling_size_MHz": 0.189, "highest_NQR_line_MHz": 0.145}, "H3": {"Vzz_1e21_V_per_m2": 2.92, "asymmetry": 0.07, "isotope": "2H", "quadrupole_coupling_size_MHz": 0.202, "highest_NQR_line_MHz": 0.155}, "H4": {"Vzz_1e21_V_per_m2": 2.87, "asymmetry": 0.04, "isotope": "2H", "quadrupole_coupling_size_MHz": 0.198, "highest_NQR_line_MHz": 0.151}, "H5": {"Vzz_1e21_V_per_m2": 2.8, "asymmetry": 0.05, "isotope": "2H", "quadrupole_coupling_size_MHz": 0.194, "highest_NQR_line_MHz": 0.148}, "H6": {"Vzz_1e21_V_per_m2": 2.66, "asymmetry": 0.02, "isotope": "2H", "quadrupole_coupling_size_MHz": 0.184, "highest_NQR_line_MHz": 0.139}, "H7": {"Vzz_1e21_V_per_m2": 2.87, "asymmetry": 0.05, "isotope": "2H", "quadrupole_coupling_size_MHz": 0.199, "highest_NQR_line_MHz": 0.151}, "H8": {"Vzz_1e21_V_per_m2": 2.76, "asymmetry": 0.03, "isotope": "2H", "quadrupole_coupling_size_MHz": 0.191, "highest_NQR_line_MHz": 0.145}, "H9": {"Vzz_1e21_V_per_m2": 2.86, "asymmetry": 0.04, "isotope": "2H", "quadrupole_coupling_size_MHz": 0.197, "highest_NQR_line_MHz": 0.15}, "H10": {"Vzz_1e21_V_per_m2": 2.57, "asymmetry": 0.04, "isotope": "2H", "quadrupole_coupling_size_MHz": 0.177, "highest_NQR_line_MHz": 0.135}, "H11": {"Vzz_1e21_V_per_m2": 2.77, "asymmetry": 0.04, "isotope": "2H", "quadrupole_coupling_size_MHz": 0.191, "highest_NQR_line_MHz": 0.145}, "H12": {"Vzz_1e21_V_per_m2": 2.87, "asymmetry": 0.05, "isotope": "2H", "quadrupole_coupling_size_MHz": 0.198, "highest_NQR_line_MHz": 0.151}, "H13": {"Vzz_1e21_V_per_m2": 2.86, "asymmetry": 0.07, "isotope": "2H", "quadrupole_coupling_size_MHz": 0.198, "highest_NQR_line_MHz": 0.151}, "H14": {"Vzz_1e21_V_per_m2": 2.77, "asymmetry": 0.06, "isotope": "2H", "quadrupole_coupling_size_MHz": 0.192, "highest_NQR_line_MHz": 0.147}, "H15": {"Vzz_1e21_V_per_m2": 2.83, "asymmetry": 0.06, "isotope": "2H", "quadrupole_coupling_size_MHz": 0.195, "highest_NQR_line_MHz": 0.15}, "O1": {"Vzz_1e21_V_per_m2": 12.7, "asymmetry": 0.08, "isotope": "17O", "quadrupole_coupling_size_MHz": 7.83, "highest_NQR_line_MHz": 2.35}, "O2": {"Vzz_1e21_V_per_m2": 14.6, "asymmetry": 0.36, "isotope": "17O", "quadrupole_coupling_size_MHz": 9.01, "highest_NQR_line_MHz": 2.64}, "N": {"Vzz_1e21_V_per_m2": 7.68, "asymmetry": 0.69, "Vzz_axis": "at 28° to its shortest bond (to S)", "isotope": "14N", "quadrupole_coupling_size_MHz": 3.79, "highest_NQR_line_MHz": 3.5}, "S1": {"Vzz_1e21_V_per_m2": -2.27, "asymmetry": 0.28, "isotope": "33S", "quadrupole_coupling_size_MHz": 3.81, "highest_NQR_line_MHz": 1.93}, "S2": {"Vzz_1e21_V_per_m2": -20.0, "asymmetry": 0.28, "isotope": "33S", "quadrupole_coupling_size_MHz": 33.6, "highest_NQR_line_MHz": 17.0}}}, "structure": {"cell": {"a": 9.423, "b": 8.167, "c": 9.517, "beta": 110.78}, "sites": [["C", "2a", 0.0808, 0, 0.1552], ["C", "2a", 0.0907, 0.7127, 0.2556], ["C", "2a", 0.1401, 0.2088, 0.5089], ["C", "2a", 0.1506, 0.147, 0.143], ["C", "2a", 0.1648, 0.8713, 0.242], ["C", "2a", 0.1703, 0.0502, 0.564], ["C", "2a", 0.2114, 0.3407, 0.5984], ["C", "2a", 0.2374, 0.8159, 0.9239], ["C", "2a", 0.2749, 0.0274, 0.7083], ["C", "2a", 0.3136, 0.3157, 0.744], ["C", "2a", 0.3053, 0.1657, 0.2186], ["C", "2a", 0.3211, 0.8933, 0.3171], ["C", "2a", 0.3474, 0.1579, 0.7997], ["C", "2a", 0.3913, 0.0397, 0.307], ["H", "2a", 0.0327, 0.2217, 0.7933], ["H", "2a", 0.0403, 0.4846, 0.9042], ["H", "2a", 0.0588, 0.2283, 0.3969], ["H", "2a", 0.0869, 0.247, 0.0744], ["H", "2a", 0.1159, 0.8386, 0.873], ["H", "2a", 0.1286, 0.6145, 0.1989], ["H", "2a", 0.1147, 0.9459, 0.4971], ["H", "2a", 0.1222, 0.6778, 0.3736], ["H", "2a", 0.1865, 0.4645, 0.5565], ["H", "2a", 0.2607, 0.6935, 0.9735], ["H", "2a", 0.2922, 0.9094, 1.007], ["H", "2a", 0.3665, 0.4189, 0.8148], ["H", "2a", 0.3881, 0.7942, 0.3847], ["H", "2a", 0.4273, 0.1383, 0.9127], ["H", "2a", 0.4876, 0.5554, 0.6341], ["O", "2a", 0.2297, 0.7149, 0.6579], ["O", "2a", 0.2761, 0.4573, 0.0974], ["N", "2a", 0.4838, 0.7941, 0.8652], ["S", "2a", 0.3123, 0.8254, 0.7788], ["S", "2a", 0.3929, 0.3599, 0.214]], "relaxed_in": "r²SCAN+rVV10", "starting_structure": "a measured one from the Crystallography Open Database"}, "ground_state": {"method": "r²SCAN+rVV10", "program": "dft", "energy_above_hull_meV_per_atom": 241, "magnetic_order": "none"}, "notes_on_the_results": {"notes": ["By Löwdin's projections, N's p orbital along the axis of Vzz holds 1.13 electrons, and the two across it 1.57 each on average. These counts move charge from anions to cations, so they compare only between sites with like neighbours, and to about 0.03 electron. In our tests such counts followed large changes of a gradient, but not always those of about 10%."]}, "run_times": {"this_property": ["r²SCAN+rVV10 single point with electric field gradients (68 atoms, 64 k-points): 53 s on 16 vCPUs (Intel Xeon).", "r²SCAN+rVV10 single point (68 atoms, 64 k-points): 56 s on 16 vCPUs (AMD EPYC).", "Together these used 29 vCPU-minutes."]}}